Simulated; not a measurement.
{"step": "Ru(chd)(CO)3* → Ru(CO)3* + chd*", "covered_by": "C2H5*, 7 in the cell, or 4.3 a nm²", "abbreviations": {"chd": "1,3-cyclohexadiene, C6H8"}, "face": "RuAl(100)", "about": "Part of a network of reactions for the thermal atomic layer deposition of RuAl on itself. The slab was cut from the crystal at rev-vdW-DF2's lattice (a = 2.993 Å), and is 8.8 Å thick, with its lowest 57% of atoms held and Al outermost. In rev-vdW-DF2 it had the lowest surface energy of 8 endings of 5 low-index faces that aren't polar, each in its smallest cell, at chemical potentials midway between those of the film's equilibria with its two neighbouring solids. In rev-vdW-DF2's tests of this slab with Cl, CO and an adatom, a finer k-mesh than the energies' moved an energy of adsorption by up to 0.02 eV (0.9%), a wider cell (where the site was the same) by 0.02 eV (0.9%), and more held layers by 0.02 eV (1.2%), where the percentages are of those energies' mean size.", "method": "Plane-wave PAW DFT in our DFT code. rev-vdW-DF2 made the structures and vibrations, from starts that learned potentials proposed, and r²SCAN+rVV10, optB88-vdW and RPBE are single points on those structures. optB88-vdW is close kin to rev-vdW-DF2, so their agreement shows little. RPBE has no dispersion, so it binds large fragments too weakly, to the slab and to each other. A star marks what is adsorbed. Energies are electronic, with no zero-point energy unless they say so. PET-MAD ran with D3 dispersion. The slab is Al72Ru54, with its lowest 72 atoms held, in a cell of 1.61 nm² by 30 Å, with a dipole correction. Its k-mesh is 2×2 shifted for structures and 3×3 for energies, which are extrapolated from a Gaussian smearing of 0.2 eV. Each energy had a search for lower electronic states. rev-vdW-DF2's also tested for a magnet, and the other methods have spin only where it found one. In a bond or a structure the slab's atoms are marked (s) and the layer's (l), and z is from the slab's highest atom under the layer alone. Atoms count as bonded within 1.22 times the sum of their covalent radii plus 0.1 Å, and hollows of different stacking aren't told apart. Wavenumbers are with the slab held still, so by the reduced mass the stretch of a bond to one of its atoms is too low, by up to about half where that atom is much the lighter. The layer is held still too, so the stretch of a heavy atom's bond to one of its light atoms can be several times too low. The layer's copies are spectators, and whatever the equation names is added to them. Every structure has that same count, which stay whole on the slab but are arranged anew, and its energy is taken against the layer alone, as its own search arranged it, which needn't be the lowest way. What is added can squeeze the spectators into the rest of a small cell, which can cost more than on a wide face at this coverage. Only a metal atom that is added, bare or in a complex, may bond to spectators, and not if one of its ligands is their like. Any other bond to one counts as another species, and so as another step. Whether such a layer would form, or last at a process's temperature, isn't tested here. Each reactant and product is at its lowest found, in a cell of its own with the whole layer. But Ru(chd)(CO)3* was sought by landing the free molecule, so a lower form may lie behind a barrier. A path may pass through such a form, and the values still count from the given one.", "the_layer_alone_in_rev-vdW-DF2": {"copies_by_their_bonds": {"C to 1 Al": 7}}, "search": "The learned potential PET-MAD began 32 scans, tried tops in 112 further arrangements of the spectators, and refined the lowest. DFT tried 3 of its lowest paths, and a lower one may exist. Moves between sites, of the spectators too, are taken to be faster than the step.", "known_errors": ["Against 15 barriers of small molecules on Ru, Rh, Ir and NiAl, derived from measurements (three are those of functionals that match molecular beams, one of them RPBE), the mean absolute error was 0.41 eV (46% of the mean size) in rev-vdW-DF2, 0.50 (55%) in r²SCAN+rVV10, 0.35 (39%) in optB88-vdW and 0.16 (18%) in RPBE. On average rev-vdW-DF2 put the 7 from the gas 0.56 eV (77%) too low, the 5 splittings on the surface 0.29 eV (31%) too low and the 3 recombinations 0.28 eV (22%) too high. In rev-vdW-DF2, 29 differences between them of over 0.2 eV (0.87 on average) were 58% off, and 86% had the right sign. So rev-vdW-DF2 missed our pass mark (0.2 eV and 25%, with differences under 50% off and 85% right in sign). RPBE met it. Trends between faces are barely tested. No measured case had a halogen, a precursor or a large ligand, or was on Mo or a silicide.", "In all 26 whole reactions that were checked against tabulated enthalpies (of metal halides, carbonyls and RuO₄), all four methods put the way from the gaseous precursor to the film too far uphill, by a mean 1.6 to 1.9 eV a molecule (47% to 57% of the mean size). Their spread doesn't show this error, and how it's shared among the steps is unknown.", "That check is of clean faces. Among spectators only two values were checked, water's binding among O on Ru and CO's barrier to burning among O on Rh (with 0.44 of a layer, against the measured 0.5), and the mean absolute error was 0.18 eV (20% of the mean size) in rev-vdW-DF2, 0.33 (37%) in r²SCAN+rVV10, 0.18 (21%) in optB88-vdW and 0.27 (30%) in RPBE. These are too few for a pass.", "A lower arrangement may exist. A fragment that is no step's reactant has seldom had such a start.", "Of 161 random states and tops on covered faces, a search twice as long from another seed found one lower by over 0.1 eV for 29 (18%), by 1.12 eV at most, and only a higher one for 25. It found one for 1 of the 2 that had none.", "In 14 random cases with no spin in the narrower cells, VASP's r²SCAN+rVV10 gave the saddles' heights over their two ends within 0.008 eV of this program's on average (1.0% of their mean size), and 0.04 eV at worst."], "outcome": "The top is a saddle that was converged on DFT's forces, with a negative curvature along its mode. DFT relaxations from its two sides gave the structures before and after it. Those could stop at 0.05 eV/Å, so either may be a shelf and no true minimum.", "top_above_the_reactants_eV": {"covered": {"rev-vdW-DF2": 0.85, "r²SCAN+rVV10": 0.91, "optB88-vdW": 0.78, "RPBE": 2.13, "range": "1.35 eV, 116% of their mean size (0.13 eV without RPBE)"}}, "top_above_the_free_molecule_eV": {"covered": {"rev-vdW-DF2": 0.19, "r²SCAN+rVV10": 0.09, "optB88-vdW": -0.12, "RPBE": 2.68, "range": "2.80 eV, 364% of their mean size (0.31 eV without RPBE)", "signs": "differ"}}, "rates": {"about": "By transition-state theory, at kT/h over the highest in free energy of the top and the two sides, with no tunnelling, diffusion or count of equivalent paths. Where two fragments meet, a constant is per site, and is to be multiplied by both coverages. The adsorbate's atoms vibrate harmonically on a rigid slab, with imaginary modes and those under 50 cm⁻¹ raised to that, which understates the entropy of what is loosely bound. They leave out the layer's own vibrations and the entropy of its arrangements. The products apart have no energy here, so no rise to them is counted.", "°C": [200, 300, 400], "forward": {"rev-vdW-DF2_zero_point_change_to_the_top_eV": -0.08, "rev-vdW-DF2_prefactor_over_the_top_at_300_°C_per_s": "1.4e+12", "log10_rate_constant_per_s": {"rev-vdW-DF2": [3.8, 5.3, 6.4], "r²SCAN+rVV10": [3.2, 4.8, 5.9], "optB88-vdW": [4.5, 5.9, 6.9], "RPBE": [-9.8, -6.0, -3.2], "range": [14.3, 11.9, 10.1], "range_without_RPBE": [1.3, 1.1, 1.0]}}, "from_the_gas": {"about": "Of an ideal gas that is trapped at every collision, and then either leaves or takes this step, on 15 sites a nm². It assumes a free way to where the path begins, which may be a ready hole in the layer, so the real chance may be orders of magnitude lower.", "collisions_per_site_and_s_at_10_Pa": [5000.0, 4500.0, 4200.0], "log10_chance_per_collision_if_the_way_in_is_free": {"rev-vdW-DF2": [-8.0, -7.5, -7.2], "r²SCAN+rVV10": [-6.9, -6.6, -6.4], "optB88-vdW": [-4.6, -4.7, -4.8], "RPBE": [-34.4, -29.4, -25.8], "range": [29.8, 24.7, 21.0], "range_without_RPBE": [3.4, 2.8, 2.4]}}}, "in_rev-vdW-DF2": {"apart": {"Ru(chd)(CO)3*": "O to 1 Al"}, "along_the_path": {"before": {"eV_against_the_top_on_the_structures_mesh": -0.4, "parting_Ru1–C14_Å": 2.27, "bonded": "Ru to 1 Al; O to 1 Al (×2)"}, "top": {"eV_against_the_top_on_the_structures_mesh": 0.0, "parting_Ru1–C14_Å": 2.84, "bonded": "Ru to 2 Al; O to 1 Al (×2)"}, "after": {"eV_against_the_top_on_the_structures_mesh": -0.42, "parting_Ru1–C14_Å": 4.19, "bonded": "Ru to 2 Al; C to 1 Al; O to 1 Al (×2)"}}, "at_the_top": {"bonds_to_the_slab_Å": {"Ru1–Al(s)": [2.68, 2.73], "O19–Al(s)": [2.0], "O21–Al(s)": [1.99]}, "own_bonds_Å": {"C2–C4": 1.45, "C4–C6": 1.35, "C6–C8": 1.5, "C8–C11": 1.53, "C2–C14": 1.37, "C11–C14": 1.5, "Ru1–C16": 1.93, "C16–O17": 1.16, "Ru1–C18": 1.88, "C18–O19": 1.22, "Ru1–C20": 1.84, "C20–O21": 1.21}, "bader_charge_e": -1.65, "bader_charges_e": {"Ru1": -0.01, "C2": -0.03, "C4": -0.02, "C6": -0.03, "C8": 0.04, "C11": 0.05, "C14": -0.05, "C16": 0.86, "O17": -1.13, "C18": 0.55, "O19": -1.32, "C20": 0.56, "O21": -1.31}, "work_function_eV": {"the_layer_alone": 4.21, "with_it": 4.04}, "wavenumbers_cm-1": "118i 39 51 57 61 70 79 87 104 123 128 143 187 217 245 251 311 334 398 400 425 454 471 491 508 515 542 553 557 660 733 770 844 907 928 953 959 989 994 1053 1131 1138 1161 1226 1308 1316 1361 1399 1405 1420 1507 1591 1606 1647 1941 2849 2870 2977 3001 3071 3077 3087 3094", "to_the_nearest_spectators_Å": ["O21–H(l) 2.27", "H7–H(l) 2.39", "O19–H(l) 2.45"], "structure_Å": "Ru1 0.00 0.00 2.18; C2 1.40 -1.96 4.17; H3 2.32 -1.92 3.58; C4 0.77 -3.24 4.40; H5 1.29 -4.15 4.08; C6 -0.45 -3.32 4.96; H7 -0.95 -4.29 5.09; C8 -1.20 -2.07 5.33; H9 -1.92 -2.26 6.14; H10 -1.81 -1.76 4.45; C11 -0.25 -0.93 5.70; H12 0.19 -1.14 6.70; H13 -0.79 0.02 5.80; C14 0.90 -0.82 4.74; H15 1.49 0.10 4.72; C16 -0.84 1.29 3.34; O17 -1.20 2.07 4.12; C18 -0.79 -1.68 1.92; O19 -1.08 -2.85 1.73; C20 1.69 0.67 1.89; O21 2.83 1.05 1.70; Al(s) -1.00 1.04 -0.08; Al(s) 1.03 -0.99 -0.15; Al(s) -1.09 -3.20 -0.23; Al(s) 3.22 1.13 -0.25; H(l) 2.54 3.14 2.53; H(l) -1.10 -6.37 3.92; H(l) -3.46 -2.89 2.34"}}, "notes": ["The clean face's top is no saddle.", "The two faces' tops are bound in unlike ways, so their difference includes a change of path.", "In RPBE the reactant lies above the free molecule at this structure, so barriers and rates from that state mean little there."], "doubts": ["The barrier to getting through the layer from the gas has no estimate here, and may be what limits this step."], "run_times": ["a search for a fragment's layers with the learned potential PET-MAD (252 atoms): 12,454 s on 16 vCPUs (Intel Xeon).", "anneals by molecular dynamics, and relaxations with a learned potential, and not DFT (175 atoms): 81 s on one shared H100.", "relaxations with a learned potential, and not DFT (175 atoms): 2 s on one shared H100.", "rev-vdW-DF2 relaxation of a slab in our DFT code, 4 runs (175 atoms): 168 to 831 s each on 16 vCPUs (AMD EPYC, Intel Xeon).", "rev-vdW-DF2 single point on a slab in our DFT code, with a search for lower electronic states, 4 runs (175 to 196 atoms): 78 to 1,079 s each on 16 vCPUs (AMD EPYC, Intel Xeon).", "a search for a fragment's poses with the learned potential PET-MAD (147 atoms): 1,534 s on 16 vCPUs (AMD EPYC).", "a search for a step's saddles with the learned potential PET-MAD, 2 runs (147 to 196 atoms): 3,980 to 7,489 s each on 16 vCPUs (AMD EPYC, Intel Xeon).", "a search for a fragment's poses among spectators with the learned potential PET-MAD (196 atoms): 1,125 s on 16 vCPUs (Intel Xeon).", "rev-vdW-DF2 search for a saddle and its ends in our DFT code, with the learned potential PET-MAD choosing the steps (196 atoms): 26,166 s on 16 vCPUs (Intel Xeon).", "r²SCAN+rVV10 single point on a slab in our DFT code, with a search for lower electronic states, 2 runs (175 to 196 atoms): 304 to 404 s each on 16 vCPUs (AMD EPYC, Intel Xeon).", "optB88-vdW single point on a slab in our DFT code, with a search for lower electronic states, 2 runs (175 to 196 atoms): 125 to 159 s each on 16 vCPUs (AMD EPYC, Intel Xeon).", "RPBE single point on a slab in our DFT code, with a search for lower electronic states, 2 runs (175 to 196 atoms): 93 to 99 s each on 16 vCPUs (AMD EPYC).", "rev-vdW-DF2 force constants of an adsorbate by finite differences in our DFT code, 4 runs (196 atoms): 942 to 1,313 s each on 16 vCPUs (AMD EPYC, Intel Xeon)."]}